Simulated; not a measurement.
{"film": "CoSi2", "face": "CoSi₂(111)", "precursor": "Co(Me-amd)2", "co_reactants": ["SiH3N(CH3)2"], "abbreviations": {"HMe-amd": "N,N'-dimethylacetamidine, C4H10N2", "Me-amd": "N,N'-dimethylacetamidinate, C4H9N2"}, "about": "A calculated cycle of thermal atomic layer deposition (ALD), in growth on one face of the film itself, so it says nothing of nucleation on another material. Its values are calculated, and use a measurement only where they say so. The precursor and the process may never have been tried, and volatility wasn't calculated. * marks an adsorbed species, (g) a gas and (s) a solid. Formulas show which atoms are joined, and no multiple bonds.", "caveat": "In rev-vdW-DF2's tests of this slab with Cl, CO and an adatom, a finer k-mesh than the energies' moved an energy of adsorption by up to 0.02 eV (1.6%), a wider cell (where the site was the same) by 0.01 eV (1.2%), and more held layers by 0.09 eV (7.5%), where the percentages are of those energies' mean size.", "series": ["Thermal ALD on CoSi₂(111) with SiH3N(CH3)2, in which the metal's precursor changes", "Thermal ALD on CoSi₂(111) from Co(Me-amd)2, in which the co-reactant changes", "Thermal ALD from Co(Me-amd)2 and SiH3N(CH3)2, in which the film or its face changes"], "conditions": "Co(Me-amd)2 at 10 Pa for 2 s, then SiH3N(CH3)2 at 100 Pa for 10 s, each followed by 5 s in vacuum.", "method": {"slab": "The slab was cut from the crystal at rev-vdW-DF2's lattice (a = 5.349 Å), and is 10.7 Å thick, with its lowest 50% of atoms held and Si outermost. In rev-vdW-DF2 it had the lowest surface energy of 18 endings of 9 low-index faces that aren't polar, each in its smallest cell, at chemical potentials midway between those of the film's equilibria with its two neighbouring solids.", "dft": "Plane-wave PAW DFT in our DFT code. Each adsorbed fragment and each step was calculated alone on a slab about 11 to 14 Å wide. Learned potentials proposed poses and paths, and rev-vdW-DF2 gave the structures and the adsorbates' harmonic vibrations. r²SCAN+rVV10, optB88-vdW and RPBE are single points on those. optB88-vdW is close kin to rev-vdW-DF2, so their agreement shows little. RPBE has no dispersion, and can leave a molecule unbound on those structures, which acts as a false barrier to its landing, so its kinetics means little for bulky precursors.", "network": "The steps were listed by rule: the loss of each ligand, the scissions of small fragments, chosen transfers of H and of ligands, and the ways to volatile products. A step outside that list may be faster. A metal complex or silane that any of our cycles doses is taken only in the pose in which it lands, even where a step makes it on the face. Some have a form that is lower by 0.2 to about 2 eV, so such a step can be far too slow. A larger ligand breaks down only by the one or two routes that a rough search with the learned potential PET-MAD found easiest, and takes H in one order. That choice matters: for one Ru precursor, adding other cycles' carbon fragments cut the growth 7 to 600 times, and the precursor's own deposition thousands of times.", "rates": "Harmonic transition-state theory, on the adsorbates' own modes less a saddle's lowest, with those under 50 cm⁻¹ raised to that, and ideal gases with their full entropy. There's no tunnelling, and equivalent paths count once. Diffusion and a molecule's landing in its adsorbed state are assumed to have no barrier. An atom joins or leaves a solid, with no barrier, as a bare adatom. On a flat face a lone one usually lies well above the solid, so the last ligand may leave more easily at a real step or island. A metal atom can also do so with one of the face's O, as at a kink, and in a further run with one halogen. Either can give etching, which may or may not be real. Where DFT's layers of a compound film's own elements, or of Al or Zn, gather into islands, atoms also pass straight between those and the solids, which can speed etching as well as growth, though a step's values are a lone adatom's. Other atoms first have to leave theirs.", "simulation": "Our own mean-field rate equations, with 15 sites a nm² and nothing fitted to measurements, ran from the clean face for up to 100 cycles. Residues can go on building up for thousands, so even a growth that isn't marked as still changing may later fall, or stop. By-products never return, one with a metal, Si or B but no C or H leaves no faster than its vapour pressure in that functional allows (where it isn't also a reactant, and the calculated solids and 100 Pa of O2 can make it up; RPBE's is often many powers of ten above the others', and can give false etching), and the face keeps its structure. In a cycle, residues stay on top and block the face, and a solid that their chemical potentials favour is only noted. The precursor was also run by itself, on the steps that all its cycles on this face share, and once more with its metal's carbides, nitrides, oxides and phosphides free to grow and one atomic layer of the film within reach. Any carbon of its own can also become graphite, with no barrier, in a third such run, and in no other. In those three its own O, and its N except on a nitride, are crowded as its other fragments are. No other solid has a surface of its own, so the model can miss the growth of an oxide that ends a real window. The cycles ended sooner only where they repeated exactly, or were very slow to integrate. Any others are marked as still changing if their deposit varied by over 5% plus 0.005 atoms a nm² in the last 30, unless they swing. A swing's mean can depend on the time steps. The metal and each calculated compound of the film's two elements can grow, with no barrier to nucleation or to mixing, though a bare metal atom reaches a compound only through its pure solid, and one atomic layer of the earlier film can react in each cycle, or in the whole of a reactant's run by itself. Many windows rest on that depth. Si or B that nothing takes up stays adsorbed, so its dose limits itself by assumption. Bare foreign adatoms that are under 1e-20 a site name no solid, unless the face also holds islands of them, or bare carbon chains.", "crowding": "A fragment's binding weakens as in DFT's layers of it, or of one with the same two or more atoms other than H, and steeply beyond the densest, which a small cell can make too sharp for a large ligand. Any other, and NH3, is raised by the layer's spreading pressure times its van der Waals footprint, and if it's volatile by at most its binding. Any attraction in DFT's layers is left out, unless single atoms gather into islands. A gas with a calculated vapour pressure counts as volatile above 1e-4 Pa, a sharp switch that can itself start or stop the growth. Only this cycle's own layers lend their curves, so another cycle on this face may crowd the same fragment differently. A molecule that may lie on top of the layer takes almost no room, so one that evaporates slowly can pile up past a layer. A metal complex's saddle is raised as its reactants are, and any other by the mean of its two sides. There are no hydrogen bonds between unlike species, so NH3 and H2O are hindered too much. In 5678 of our rev-vdW-DF2 calculations of a fragment or a saddle in a layer of another, made after this rule was chosen, the mean rise was 0.52 eV, and 0.80 eV by this rule, whose mean error was 0.50 eV (77% of the rises' mean size). 40% of those layers were of O, CO, Cl or F, and 75% on pure metals. A full layer can jam, since a step's products need their whole size in it, which can give a false lack of growth. Growth can be very sensitive to those sizes: making one residue 7% smaller cut one cycle's a hundredfold, and giving fragments that differ only in H their own sizes, in place of one, moved some onsets by over 200 K, in several functionals alike. The model also assumes that H crowds only H, that bare metal atoms crowd only each other, that a co-reactant's own O, N, halogen, Si, B, Al or Zn species crowd only each other (but for O beside a halide or oxide precursor), and that all the rest crowd each other. In DFT's layers those groups do crowd each other. The assumption stands in for a real layer's defects and for reactions on top of it, so the groups' amounts can add up to more than a real face holds. One further run has a single group. Where a layer was calculated in two cells, and its lone fragment binds more strongly in the wider one than in the narrower, that gain counts as part of the crowding here, also for the fragments that take its curve, and so isn't in the printed steps."}, "checks_against_measurements": ["This model missed our pass mark against published processes (70% of each outcome right, and temperatures within 50 K, better than guessing their median and 75% in order). So did an earlier version, whose cases guided its changes. It ran at its own doses, on flat faces, and is fitted to no case, but wasn't built blind to any. Growth counted, self-limited or not, at any temperature that the paper tried, unless one foreign solid stayed favoured. The figures are rev-vdW-DF2's. Its new cases are too few for a pass. Of 6 processes that grew the metal, it grew it in 3, but all of those are just old cases with one more dose. In 6 that grew an oxide or a nitride, it grew no metal, but nothing else either. For 7 precursors, its temperatures of decomposition were a mean 219 K from the published ones (42% of the absolute temperature; +162 K with its sign), or 120 K (23%; +40 K) if their carbon can become graphite, against 85 K for guessing their median. Many of the published ones are only upper bounds, and one is disputed. On the old cases, which are no test of the changes, it grew the metal in 19 of the 24 that did (RPBE in 4, and rev-vdW-DF2 in 2 if every adsorbate crowds every other), and wrongly in 3 of the 11 that didn't. It was off by 78 K (16%; +58 K) in 18 lowest reported temperatures of growth, against 47 K for guessing, and by 267 K (50%; +255 K) in 8 of decomposition, or 126 K (24%; +37 K) with graphite, against 86 K. Temperatures outside 50 to 650 °C count as those ends, and without graphite 9 of the 15 precursors didn't decompose below 650 °C. Most of the processes that grew the metal burn the ligands of Ru, Rh or Ir, and none confirms the model's growth from a chloride, or of a silicide or an aluminide.", "Against the tabulated enthalpies of 26 whole reactions of 12 precursors (halides, carbonyls and RuO₄), for each molecule of precursor, the mean absolute error was 1.57 eV (47% of the mean size) in rev-vdW-DF2, 1.59 (47%) in r²SCAN+rVV10, 1.94 (57%) in optB88-vdW and 1.76 (52%) in RPBE. Every one was too far uphill in every method, so the methods' spread doesn't show this error. VASP repeated three of them in all but RPBE, and was a further 0.05 to 0.36 eV uphill (2% to 13% of the error). In rev-vdW-DF2, 93 differences between them of over 0.3 eV (5.1 on average) were 15% off, and 95% had the right sign. So rev-vdW-DF2 missed our pass mark (0.5 eV and 15%). For 3 that burn two precursors' ligands, the mean absolute error was 5.53 eV (8.9% of the mean size) in rev-vdW-DF2, 4.46 (7.1%) in r²SCAN+rVV10, 5.67 (9.1%) in optB88-vdW and 4.88 (7.8%) in RPBE. So rev-vdW-DF2 missed our pass mark (the same).", "Against 15 barriers of small molecules on Ru, Rh, Ir and NiAl, derived from measurements (three are those of functionals that match molecular beams, one of them RPBE), the mean absolute error was 0.41 eV (46% of the mean size) in rev-vdW-DF2, 0.50 (55%) in r²SCAN+rVV10, 0.35 (39%) in optB88-vdW and 0.16 (18%) in RPBE. On average rev-vdW-DF2 put the 7 from the gas 0.56 eV (77%) too low, the 5 splittings on the surface 0.29 eV (31%) too low and the 3 recombinations 0.28 eV (22%) too high. In rev-vdW-DF2, 29 differences between them of over 0.2 eV (0.87 on average) were 58% off, and 86% had the right sign. So rev-vdW-DF2 missed our pass mark (0.2 eV and 25%, with differences under 50% off and 85% right in sign). RPBE met it. Trends between faces are barely tested. No measured case had a halogen, a precursor or a large ligand, or was on Mo or a silicide.", "Against 9 binding energies of H, O and small molecules on Ru, Rh and Ir, derived from measurements, the mean absolute error was 0.33 eV (29% of the mean size) in rev-vdW-DF2, 0.49 (43%) in r²SCAN+rVV10, 0.33 (29%) in optB88-vdW and 0.29 (25%) in RPBE. In rev-vdW-DF2, all of them were too strong. RPBE's error is mostly that of NH₃ and two alkanes, which it binds too weakly or not at all. In rev-vdW-DF2, 7 differences between them of over 0.2 eV (0.61 on average) were 25% off, and 100% had the right sign. So rev-vdW-DF2 missed our pass mark (0.2 eV and 25%, with differences under 50% off and 85% right in sign). Trends between faces are barely tested. No measured case had a halogen, a precursor or a large ligand, or was on Mo or a compound."], "this_network": {"fragments": 63, "steps": {"with a saddle": 92, "with no saddle on their lowest proposed path": 4, "with an estimated top": 3}, "layers": 16}, "how_steps_are_given": "Each functional's list is the reaction energy and the barrier (electronic, in eV), and log10 of the rate constant per second at 200, 300 and 400 °C. All are for the bare face, and count from reactants that lie apart, so crowding changes them. A rate is the constant times each reactant's coverage, and a landing's is for one site at its dose's pressure. The bonds and the prefactor are rev-vdW-DF2's, and the prefactor goes with the electronic barrier at 300 °C. The lists of fastest steps rank only scissions, chosen transfers and desorption, and not additions or most other reverse steps, which may be faster.", "cycle": {"simulation": "rev-vdW-DF2's at 300 °C", "outcome": "self-limited growth; a dose converts or removes nearly all of the main solid within reach, so the amounts may depend on that assumed depth", "its last cycle's balance for each Co atom, to two figures, without traces but with side reactions, which an endless supply of gas can make huge": "Co(Me-amd)2(g) + 2 SiH3N(CH3)2(g) → CoSi2(s) + 0.78 HMe-amd(g) + CH3NCNCH3(g) + 1.9 HN(CH3)2(g) + 0.056 CH3NCH2(g) + 0.72 C2H4(g) + 0.45 HCN(g) + 2.5 H2(g)", "route": "One closed route along that cycle's net flows, for one unit of CoSi2. Others run beside it, so its net reaction needn't be the balance.", "net": {"reaction": "Co(Me-amd)2(g) + 2 SiH3N(CH3)2(g) → CoSi2(s) + HMe-amd(g) + CH3NCNCH3(g) + 2 HN(CH3)2(g) + 1/2 C2H4(g) + 2 H2(g)", "electronic energy, and free energy at 200, 300 and 400 °C with each gas at 1 bar, in eV": {"rev-vdW-DF2": [-0.85, -2.92, -3.34, -3.76], "r²SCAN+rVV10": [-0.5, -2.56, -2.99, -3.41], "optB88-vdW": [-0.37, -2.43, -2.86, -3.28], "RPBE": [-1.13, -3.2, -3.62, -4.04]}, "agreement": "The functionals agree on the sign at 300 °C, where they differ by up to 0.76 eV, or 24% of its mean size.", "by_other_methods": {"about": "Enthalpy at 298 K, partly from measurement. The gases and the solid's free atoms are in each method, in Gaussians, with rev-vdW-DF2's vibrations. The atoms condense by their elements' measured enthalpies of sublimation (CRC Handbook, 2000), and a compound forms from its elements in rev-vdW-DF2. It has no spin–orbit coupling, whose lowering of a heavy atom would put deposition further downhill. No rate or simulation uses it. Against the tabulated enthalpies of 12 reductions of gaseous halides and oxides by H₂, the mean absolute error was 0.46 eV (20% of the mean size) in ωB97M-V, 0.55 (23%) in ωB97M(2) and 0.35 (15%) in CCSD(T). So ωB97M-V missed our pass mark (0.5 eV and 15%). On the 26 reactions by which the slabs' methods were checked, the mean absolute error was 0.72 eV (21% of the mean size) in ωB97M-V, 0.85 (25%) in ωB97M(2) and 0.32 (9.4%) in CCSD(T). On the 3 that burn ligands, the mean absolute error was 1.68 eV (2.7% of the mean size) in ωB97M-V, 1.68 (2.7%) in ωB97M(2) and 0.32 (2.1%) in CCSD(T) (on the 1 that gave a value). No scored case had Rh or Ir. The double hybrid ωB97M(2) can break down on Ni and Co complexes: it gives 4.0 eV for Ni(CO)4 → Ni + 4 CO, over twice CCSD(T)'s 1.9. No scored case had Co.", "enthalpy_at_25_°C_eV": {"ωB97M-V": -0.52, "ωB97M(2)": -0.35}}}, "doses": [{"dose": "Co(Me-amd)2", "sum": "Co(Me-amd)2(g) + Si* → CoSi(s) + HMe-amd(g) + CH3NCNCH3(g) + 1/2 C2H4(g)", "steps": [{"step": "Co(Me-amd)2(g) → Co(Me-amd)2*", "rev-vdW-DF2": [-4.1, 0.0, 3.7, 3.7, 3.7], "r²SCAN+rVV10": [-4.21, 0.0, 3.7, 3.7, 3.7], "optB88-vdW": [-4.09, 0.0, 3.7, 3.7, 3.7], "RPBE": [-1.79, 0.0, 3.7, 3.7, 3.7]}, {"step": "Co(Me-amd)2* → Co(Me-amd)* + Me-amd*", "note": "Its lowest proposed path had no saddle. Any further barrier is the height of a pose on that path over the lowest one.", "rev-vdW-DF2": [-1.07, 0.06, 11.2, 11.4, 11.4], "r²SCAN+rVV10": [-1.19, 0.0, 12.0, 11.9, 11.9], "optB88-vdW": [-1.01, 0.1, 10.8, 11.0, 11.1], "RPBE": [-1.37, 0.08, 11.0, 11.2, 11.3], "log10_prefactor": 11.9}, {"step": "Co(Me-amd)* → Co* + Me-amd*", "note": "Its lowest proposed path had no saddle. Any further barrier is the height of a pose on that path over the lowest one.", "rev-vdW-DF2": [0.31, 0.98, 2.3, 4.2, 5.5], "r²SCAN+rVV10": [-0.07, 0.82, 4.0, 5.5, 6.7], "optB88-vdW": [0.38, 1.0, 2.1, 4.0, 5.4], "RPBE": [0.54, -0.1, 2.2, 3.8], "log10_prefactor": 12.8}, {"step": "Me-amd* → CH3NC(CH2)NCH3* + H*", "rev-vdW-DF2": [0.24, 0.87, 4.7, 6.0, 6.9], "r²SCAN+rVV10": [0.18, 0.85, 4.9, 6.2, 7.1], "optB88-vdW": [0.26, 0.95, 3.8, 5.3, 6.3], "RPBE": [0.51, 1.18, 1.4, 3.2, 4.6], "bonds_at_the_saddle": "C–H 1.53 Å", "log10_prefactor": 13.6}, {"step": "CH3NC(CH2)NCH3* → CH3NCNCH3* + CH2*", "note": "Its lowest proposed path had no saddle. Any further barrier is the height of a pose on that path over the lowest one.", "rev-vdW-DF2": [0.06, 2.3, 4.5, 6.0], "r²SCAN+rVV10": [-0.07, 1.15, 2.9, 5.0, 6.4], "optB88-vdW": [0.13, 1.22, 2.2, 4.4, 5.9], "RPBE": [-0.19, 0.99, 4.6, 6.3, 7.6], "log10_prefactor": 15.1}, {"step": "Me-amd* + H* → HMe-amd*", "rev-vdW-DF2": [0.36, 1.19, 1.2, 3.3, 4.7], "r²SCAN+rVV10": [0.58, 1.32, -0.2, 2.1, 3.8], "optB88-vdW": [0.31, 1.22, 0.9, 3.0, 4.5], "RPBE": [0.05, 1.26, 0.5, 2.7, 4.3], "bonds_at_the_saddle": "N–H 1.47 Å", "log10_prefactor": 13.7}, {"step": "HMe-amd* → HMe-amd(g)", "rev-vdW-DF2": [1.53, 1.53, 2.5, 5.2, 7.0], "r²SCAN+rVV10": [1.74, 1.74, 0.3, 3.4, 5.5], "optB88-vdW": [1.56, 1.56, 2.2, 4.9, 6.8], "RPBE": [0.54, 0.54, 13.0, 13.1, 13.1], "log10_prefactor": 18.7}, {"step": "CH3NCNCH3* → CH3NCNCH3(g)", "rev-vdW-DF2": [2.44, 2.44, -6.4, -2.0, 1.0], "r²SCAN+rVV10": [2.82, 2.82, -10.4, -5.4, -1.8], "optB88-vdW": [2.39, 2.39, -5.9, -1.6, 1.4], "RPBE": [1.29, 1.29, 5.8, 8.1, 9.6], "log10_prefactor": 19.4}, {"step": "2 CH2* → C2H4*", "times": "1/2", "rev-vdW-DF2": [0.01, 0.72, 4.9, 6.3, 7.2], "r²SCAN+rVV10": [0.01, 0.73, 4.8, 6.1, 7.1], "optB88-vdW": [0.08, 0.73, 4.7, 6.1, 7.1], "RPBE": [-0.03, 0.72, 4.8, 6.2, 7.2], "bonds_at_the_saddle": "C–C 2.18 Å", "log10_prefactor": 12.5}, {"step": "C2H4* → C2H4(g)", "times": "1/2", "rev-vdW-DF2": [0.76, 0.76, 9.4, 10.7, 11.6], "r²SCAN+rVV10": [1.09, 1.09, 5.9, 7.8, 9.1], "optB88-vdW": [0.63, 0.63, 10.8, 11.9, 12.6], "RPBE": [0.1, 0.1, 13.0, 13.1, 13.1], "log10_prefactor": 17.4}, {"step": "Co* → Co(s)", "reaction_energy_eV": {"rev-vdW-DF2": 0.24, "r²SCAN+rVV10": 0.29, "optB88-vdW": 0.21, "RPBE": 0.38}}, {"step": "1/2 Co(s) + Si* → 1/2 CoSi2(s)", "times": "2", "reaction_energy_eV": {"rev-vdW-DF2": -0.63, "r²SCAN+rVV10": -0.51, "optB88-vdW": -0.66, "RPBE": -0.47}}, {"step": "CoSi2(s) → CoSi(s) + Si*", "reaction_energy_eV": {"rev-vdW-DF2": 0.13, "r²SCAN+rVV10": 0.12, "optB88-vdW": 0.24, "RPBE": -0.01}}]}, {"dose": "SiH3N(CH3)2", "sum": "CoSi(s) + 2 SiH3N(CH3)2(g) → CoSi2(s) + 2 HN(CH3)2(g) + 2 H2(g) + Si*", "steps": [{"step": "SiH3N(CH3)2(g) → SiH3N(CH3)2*", "times": "2", "rev-vdW-DF2": [-1.0, 0.0, 5.0, 4.9, 4.9], "r²SCAN+rVV10": [-1.15, 0.0, 5.0, 4.9, 4.9], "optB88-vdW": [-1.03, 0.0, 5.0, 4.9, 4.9], "RPBE": [0.07, 0.07, -1.9, -1.5, -1.1]}, {"step": "SiH3N(CH3)2* → SiH2N(CH3)2* + H*", "times": "2", "rev-vdW-DF2": [-1.11, 0.42, 8.5, 9.2, 9.7], "r²SCAN+rVV10": [-1.39, 0.33, 9.5, 10.0, 10.4], "optB88-vdW": [-0.96, 0.49, 7.7, 8.6, 9.2], "RPBE": [-1.11, 0.5, 7.7, 8.5, 9.2], "bonds_at_the_saddle": "Si–H 1.52 Å", "log10_prefactor": 12.9}, {"step": "SiH2N(CH3)2* → SiHN(CH3)2* + H*", "times": "2", "rev-vdW-DF2": [0.05, 0.6, 7.4, 8.4, 9.1], "r²SCAN+rVV10": [-0.06, 0.56, 7.8, 8.7, 9.4], "optB88-vdW": [0.11, 0.64, 6.9, 8.0, 8.8], "RPBE": [0.03, 0.59, 7.5, 8.5, 9.2], "bonds_at_the_saddle": "Si–H 2.15 Å", "log10_prefactor": 13.7}, {"step": "SiHN(CH3)2* → N(CH3)2* + SiH*", "times": "2", "rev-vdW-DF2": [0.0, 0.45, 8.6, 9.3, 9.9], "r²SCAN+rVV10": [-0.26, 0.44, 8.6, 9.4, 10.0], "optB88-vdW": [0.15, 0.53, 7.6, 8.6, 9.3], "RPBE": [-0.1, 0.24, 10.8, 11.2, 11.5], "bonds_at_the_saddle": "N–Si 2.40 Å", "log10_prefactor": 13.3}, {"step": "SiH* → Si* + H*", "times": "2", "rev-vdW-DF2": [0.07, 0.89, 4.4, 6.0, 7.1], "r²SCAN+rVV10": [0.19, 1.2, 1.2, 3.3, 4.8], "optB88-vdW": [0.07, 0.84, 5.0, 6.5, 7.5], "RPBE": [0.15, 0.96, 3.7, 5.4, 6.6], "bonds_at_the_saddle": "Si–H 1.60 Å", "log10_prefactor": 13.9}, {"step": "N(CH3)2* + H* → HN(CH3)2*", "times": "2", "rev-vdW-DF2": [0.05, 0.97, 4.9, 6.7, 7.9], "r²SCAN+rVV10": [0.17, 1.16, 2.9, 5.0, 6.4], "optB88-vdW": [0.01, 0.97, 5.0, 6.7, 7.9], "RPBE": [-0.15, 0.85, 6.2, 7.7, 8.7], "bonds_at_the_saddle": "N–H 1.55 Å", "log10_prefactor": 15.2}, {"step": "HN(CH3)2* → HN(CH3)2(g)", "times": "2", "rev-vdW-DF2": [1.24, 1.24, 4.8, 6.9, 8.3], "r²SCAN+rVV10": [1.45, 1.45, 2.7, 5.1, 6.8], "optB88-vdW": [1.25, 1.25, 4.7, 6.8, 8.3], "RPBE": [0.47, 0.47, 13.0, 13.1, 13.1], "log10_prefactor": 17.9}, {"step": "CoSi(s) + Si* → CoSi2(s)", "reaction_energy_eV": {"rev-vdW-DF2": -0.13, "r²SCAN+rVV10": -0.12, "optB88-vdW": -0.24, "RPBE": 0.01}}, {"step": "2 H* → H2*", "times": "2", "rev-vdW-DF2": [0.66, 1.22, 1.5, 3.9, 5.5], "r²SCAN+rVV10": [0.96, 1.37, -0.1, 2.6, 4.4], "optB88-vdW": [0.55, 1.17, 2.0, 4.3, 5.9], "RPBE": [0.55, 1.6, 3.9, 5.6], "bonds_at_the_saddle": "H–H 0.77 Å", "log10_prefactor": 14.6}, {"step": "H2* → H2(g)", "times": "2", "rev-vdW-DF2": [0.05, 0.05, 11.2, 11.2, 11.1], "r²SCAN+rVV10": [0.04, 0.04, 11.3, 11.3, 11.2], "optB88-vdW": [0.06, 0.06, 11.1, 11.1, 11.0], "RPBE": [-0.01, 0.0, 11.9, 11.7, 11.6], "log10_prefactor": 11.6}]}]}, "competing_reactions": {"fastest_steps_of_each_reactant_and_ligand": {"Co(Me-amd)2*": [{"step": "Co(Me-amd)2* → Co(Me-amd)* + Me-amd*", "values": "as above"}, {"step": "Co(Me-amd)2* → Co(CH3NC(CH2)NCH3)(Me-amd)* + H*", "rev-vdW-DF2": [-0.29, 0.68, 6.9, 7.9, 8.5], "r²SCAN+rVV10": [-0.48, 0.56, 8.1, 8.9, 9.4], "optB88-vdW": [-0.22, 0.81, 5.5, 6.7, 7.5], "RPBE": [0.05, 1.05, 2.9, 4.6, 5.7], "bonds_at_the_saddle": "C–H 1.46 Å", "log10_prefactor": 13.8}, {"step": "Co(Me-amd)2* + H* → Co(Me-amd)* + HMe-amd*", "rev-vdW-DF2": [-0.71, 0.78, 5.5, 6.8, 7.8], "r²SCAN+rVV10": [-0.61, 0.87, 4.5, 6.1, 7.1], "optB88-vdW": [-0.7, 0.83, 5.0, 6.4, 7.5], "RPBE": [-1.32, 0.77, 5.6, 6.9, 7.9], "bonds_at_the_saddle": "Co–N 2.16 Å, N–H 1.38 Å", "log10_prefactor": 13.7}, {"step": "Co(Me-amd)2* → Co(Me-amd)2(g)", "rev-vdW-DF2": [4.1, 4.1, -19.4, -12.0, -6.9], "r²SCAN+rVV10": [4.21, 4.21, -20.6, -13.0, -7.7], "optB88-vdW": [4.09, 4.09, -19.3, -11.9, -6.8], "RPBE": [1.79, 1.79, 5.2, 8.3, 10.4], "log10_prefactor": 24.0}], "SiH3N(CH3)2*": [{"step": "SiH3N(CH3)2* → SiH3N(CH3)2(g)", "rev-vdW-DF2": [1.0, 1.0, 8.4, 10.0, 11.1], "r²SCAN+rVV10": [1.15, 1.15, 6.9, 8.8, 10.1], "optB88-vdW": [1.03, 1.03, 8.0, 9.7, 10.9], "RPBE": [-0.07, 0.0, 13.0, 13.1, 13.1], "log10_prefactor": 18.8}, {"step": "SiH3N(CH3)2* → SiH2N(CH3)2* + H*", "values": "as above"}, {"step": "SiH3N(CH3)2* → N(CH3)2* + SiH3*", "note": "Its top isn't a converged saddle, but is held where a learned potential's was.", "rev-vdW-DF2": [-0.55, 0.7, 6.3, 7.4, 8.3], "r²SCAN+rVV10": [-0.73, 0.73, 6.0, 7.2, 8.1], "optB88-vdW": [-0.43, 0.78, 5.5, 6.8, 7.7], "RPBE": [-0.52, 0.62, 7.2, 8.2, 8.9], "log10_prefactor": 13.6}], "Me-amd*": [{"step": "Me-amd* → CH3NC(CH2)NCH3* + H*", "values": "as above"}]}, "the_precursor_alone": {"about": "One dose and purge of the precursor on the clean face at 400 °C, in rev-vdW-DF2's simulation.", "gases_given_off_less_taken_up_per_nm2": {"CH3NCNCH3(g)": 110, "Co(Me-amd)2(g)": -100, "HMe-amd(g)": 90, "C2H4(g)": 56, "H2(g)": 14, "HCN(g)": 6.9, "CH3(g)": 0.45}, "left_on_each_nm2": {"Co*": 3.6}, "one_of_its_routes": "Co(Me-amd)2(g) → Co(s) + HMe-amd(g) + CH3NCNCH3(g) + 1/2 C2H4(g)", "steps": [{"step": "Co(Me-amd)2(g) → Co(Me-amd)2*", "values": "as above"}, {"step": "Co(Me-amd)2* → Co(Me-amd)* + Me-amd*", "values": "as above"}, {"step": "Me-amd* → CH3NC(CH2)NCH3* + H*", "values": "as above"}, {"step": "Co(Me-amd)* + H* → Co* + HMe-amd*", "note": "Its top isn't a converged saddle, but is held where a learned potential's was.", "rev-vdW-DF2": [0.67, 1.03, 0.8, 2.9, 4.4], "r²SCAN+rVV10": [0.51, 0.99, 1.2, 3.2, 4.7], "optB88-vdW": [0.69, 1.04, 0.6, 2.8, 4.3], "RPBE": [0.59, 0.97, 1.4, 3.4, 4.8], "log10_prefactor": 12.0}, {"step": "HMe-amd* → HMe-amd(g)", "values": "as above"}, {"step": "CH3NC(CH2)NCH3* → CH3NCNCH3* + CH2*", "values": "as above"}, {"step": "CH3NCNCH3* → CH3NCNCH3(g)", "values": "as above"}, {"step": "2 CH2* → C2H4*", "times": "1/2", "values": "as above"}, {"step": "C2H4* → C2H4(g)", "times": "1/2", "values": "as above"}, {"step": "Co* → Co(s)", "values": "as above"}]}, "by_thermodynamics": {"about": "Each reactant's most favourable overall reaction by itself or with the film, whatever its rate, among the calculated solids and this network's gases, by rev-vdW-DF2's free energy at 300 °C.", "Co(Me-amd)2": {"reaction": "12 CoSi2(s) + Co(Me-amd)2(g) → Si3N4(s) + 13 CoSi(s) + 8 SiC(s) + 9 H2(g)", "electronic energy, and free energy at 200, 300 and 400 °C with each gas at 1 bar, in eV": {"rev-vdW-DF2": [-10.96, -15.92, -16.57, -17.21], "r²SCAN+rVV10": [-11.09, -16.06, -16.7, -17.34], "optB88-vdW": [-11.5, -16.46, -17.11, -17.75], "RPBE": [-7.06, -12.03, -12.67, -13.31]}, "agreement": "The functionals agree on the sign at 300 °C, where they differ by up to 4.44 eV, or 28% of its mean size."}, "SiH3N(CH3)2": {"reaction": "7/4 CoSi2(s) + SiH3N(CH3)2(g) → 1/4 Si3N4(s) + 7/4 CoSi(s) + 2 SiC(s) + 9/2 H2(g)", "electronic energy, and free energy at 200, 300 and 400 °C with each gas at 1 bar, in eV": {"rev-vdW-DF2": [-1.85, -4.07, -4.39, -4.71], "r²SCAN+rVV10": [-1.9, -4.12, -4.44, -4.76], "optB88-vdW": [-1.97, -4.19, -4.51, -4.83], "RPBE": [-0.74, -2.96, -3.28, -3.61]}, "agreement": "The functionals agree on the sign at 300 °C, where they differ by up to 1.23 eV, or 30% of its mean size."}}, "decomposition_in_the_gas": {"method": "Single points in Gaussian bases in our DFT code, on PBE0-D3(BJ) structures, for the single steps that a search with the learned potential OrbMol-v2 found likeliest. Saddles have transition-state theory's rates, and bonds that break without one a ceiling, from rejoining at every collision. The rates are for 10 Pa of the vapour in 100 Pa of N2, and are forward ones alone, so less is lost where the products rejoin. Surfaces, chains and routes of several steps aren't counted, and can be far faster. Against 5 measured rates of silanes' and aluminium alkyls' eliminations at high pressure, the rates were off by a mean factor of 18.1 in ωB97M-V, 19.8 in PBE0-D3(BJ) and 86.0 in r²SCAN-D4. As free-energy barriers, in ωB97M-V, 8 differences between them of over 0.2 eV (0.68 on average) were 29% off, and 100% had the right sign. So ωB97M-V missed our pass mark (tenfold, with differences under 50% off and 85% right in sign). No transition metal's rate was checked, nor the slowing at low pressure. These rates aren't in the simulation.", "Co(Me-amd)2": {"fastest_at_400_°C": "Co(Me-amd)2 → CoH(Me-amd) + CH3NC(CH3)NCH2", "log10 of a ceiling on the calculated channels' forward rate per second at 200, 300 and 400 °C": {"ωB97M-V": [-8.4, -3.3, 0.2], "PBE0-D3(BJ)": [-9.8, -4.4, -0.7], "r²SCAN-D4": [-8.3, -3.6, -0.1], "ωB97M(2)": [-9.2, -4.0, -0.3]}}, "SiH3N(CH3)2": {"fastest_at_400_°C": "SiH3N(CH3)2 → SiHN(CH3)2 + H2", "log10 of the calculated channels' forward rate per second at 200, 300 and 400 °C": {"ωB97M-V": [-14.8, -9.8, -6.3], "PBE0-D3(BJ)": [-13.4, -8.7, -5.3], "r²SCAN-D4": [-12.9, -8.3, -4.9], "ωB97M(2)": [-15.8, -10.6, -7.0], "CCSD(T)": [-15.0, -10.0, -6.5]}}}}, "simulated_growth": {"about": "Simulated every 25 °C. Growth is the metal's atoms a nm² in the last cycle, and counts from 0.15. It's unlimited, as in chemical vapour deposition, if it's over 30 or if a dose of the precursor by itself still deposits over a quarter as much after 200 to 1,900 s of it, on the shared steps, which lack any traps or routes that this cycle's add. That deposit may then still be changing, by tenfold or more. What one reactant deposits otherwise is named at about that share, and etching is a net loss of the metal. Such rates assume an endless supply of gas. Self-limited growth needn't be saturated, since the cycle may clear the residues that stop a reactant by itself. A window is where growth is self-limited, the metal's share of the deposit is within 9 at.% of the film's, the precursor doesn't go on depositing with its residues, and no foreign solid is named. One is named only if it's favoured at the end of every dose (in unlimited growth, of the precursor's), among the elements and the incomplete set of compounds, nearly all binary, that were calculated. The face also has to hold over one atom a nm² of each of its foreign elements, even if only in whole ligands, so a solid may be favoured within a window too. Of several, the one that gains most for each of its atoms is named, though another may be more stable. Where the cycles swing, and no solid passes that test in all of them, one that passes it in over half of them is named. Wherever growth passed those tests as self-limited, up to five cycles were also run with the precursor's dose 100 times as long, and likewise with that of any co-reactant with Al or Zn. The precursor's part of a deposit is its metal, and that co-reactant's is all the rest. Unless that part was then under 4.5 atoms a nm², or under 7.5 times the usual growth, whole runs followed with the dose 10 and 100 times as long, and one that swings gives its mean. A rise from one length to the next is steep if each usual dose's length adds over 0.15 atoms a nm², and over a quarter of the usual growth. Growth doesn't count as self-limited where that part passes 45 atoms a nm² (80 for the precursor on a metal, with a co-reactant of Si or B, or with one of Al or Zn where the precursor alone deposits under 0.15) with or after a steep rise, even if it then levels off. Where the hundredfold dose gave under 45, but over 13.5 and over 22.5 times the usual growth, a dose 1,000 times as long was run too, which counts only if its own rise is steep. All those runs start from the clean face, which a longer dose can poison sooner, so a rise can be missed. The amounts are given up to 400 °C, and not for the further runs. All four functionals put every checked deposition from a halide, a carbonyl or RuO4 too far uphill, by about half of its enthalpy's mean size, so a lack of growth, or etching, may be false even where they agree.", "doubt": "Any metal from the precursor by itself grows at this compound face's rates, though it would soon cover the face, so such growth may be false. As the precursor lands, a ligand already lets go of much of its hold on the metal, so its binding includes that, and its first barriers aren't those of the whole molecule. Whether a search finds such a form is partly chance, and can make similar precursors' binding differ by over 2 eV. The precursor's carbon has no sink in the model's main runs, so any that stays shuts the face, and limits the growth by assumption. A lack of deposition by the precursor alone, or a window's upper end, is therefore no sign that it's stable. In the other limit, if its carbon can also become graphite with no barrier, which may be too easy, the precursor alone first goes on depositing at 250 °C in rev-vdW-DF2. Only bare C atoms and chains become graphite, so any other fragments can jam the face, and delay that by over 100 K. Each functional takes free Co(Me-amd)2 at its own lowest spin, with 1 unpaired electron in rev-vdW-DF2, but 3 in r²SCAN+rVV10. On the face they all began from rev-vdW-DF2's spin, so one that favours another may bind it too weakly, by up to several tenths of an eV. At 150 °C in rev-vdW-DF2 the cycles don't settle, but swing, and their mean is given. Such swings need the model's uniform layer, and may not be real. In rev-vdW-DF2 at 200 to 400 °C a dose converts or removes nearly all of the main solid in the one layer within reach, so with a deeper reach it might go on. Whether rev-vdW-DF2 has a window rests on which adsorbates are assumed to crowd each other.", "rev-vdW-DF2": {"outcomes": {"50 to 125 °C": "no growth of CoSi2, with solid C favoured", "150 to 175 °C": "self-limited growth, off the film's composition, with solid C favoured", "200 to 250 °C": "self-limited growth, with solid C favoured; a dose converts or removes nearly all of the main solid within reach, so the amounts may depend on that assumed depth", "275 to 300 °C": "self-limited growth; a dose converts or removes nearly all of the main solid within reach, so the amounts may depend on that assumed depth", "325 to 425 °C": "unlimited growth, with solid C favoured; a dose converts or removes nearly all of the main solid within reach, so the amounts may depend on that assumed depth", "450 to 525 °C": "unlimited growth, with solid C favoured", "550 to 650 °C": "unlimited growth, off the film's composition, with solid C favoured"}, "°C": [100, 150, 200, 250, 300, 350, 400], "Co in a cycle": [0, 0.15, 8.4, 19, 27, 52, 130], "Si in a cycle": [0, 0.15, 14, 38, 54, 100, 250], "Co from the precursor alone, with no sink for its carbon": [0, 0, 0.029, 0.15, 2.5, 12, 87], "Co from the precursor alone, if its residues can form solids, and its carbon graphite, with no barrier": [0, 0, 0.029, 0.15, 2.5, 12, 87], "where_the_layer_swings_from_cycle_to_cycle_so_that_the_last_ones'_mean_is_given": "150 °C", "C left in broken ligands by its first dose": [17, 13, 15, 17, 0.25, 0.011, 0.017], "at_125_°C_where_the_cycles_give_no_growth": {"left_on_each_nm2": {"SiN(C(CH3)(NCH3))(CH3)*": 3.2, "Co(Me-amd)*": 3.1, "Co*": 0.24}, "most_limiting_step": "SiH3N(CH3)2* → SiH2N(CH3)2* + H*, in the dose and purge of SiH3N(CH3)2. Its barrier on the bare face is 0.42 eV. Made ten times faster both ways, it raises the growth a few cycles later from 0.0014 to 0.016, the most of 17 tried that pile up no residue. Over the last 20 of 200 more cycles the mean growth is 0.066 with that haste, and 0.0014 without."}}, "r²SCAN+rVV10": {"outcomes": {"50 °C": "no growth of CoSi2", "75 to 125 °C": "no growth of CoSi2, with solid C favoured", "150 °C": "self-limited growth, off the film's composition, with solid C favoured", "175 to 225 °C": "unlimited growth, off the film's composition, with solid C favoured", "250 °C": "unlimited growth, off the film's composition, with solid C favoured; a dose converts or removes nearly all of the main solid within reach, so the amounts may depend on that assumed depth", "275 to 300 °C": "unlimited growth, with solid C favoured; a dose converts or removes nearly all of the main solid within reach, so the amounts may depend on that assumed depth", "325 to 575 °C": "unlimited growth, with solid C favoured", "600 to 650 °C": "unlimited growth, off the film's composition, with solid C favoured"}, "°C": [100, 150, 200, 250, 300, 350, 400], "Co in a cycle": [0.036, 0.39, 3.9, 16, 110, 770, 4700], "Si in a cycle": [0.036, 0.39, 3.9, 17, 230, 1500, 9300], "Co from the precursor alone, with no sink for its carbon": [0, 0.029, 2.1, 9.8, 98, 750, 4600], "Co from the precursor alone, if its residues can form solids, and its carbon graphite, with no barrier": [0, 0.029, 2.1, 9.8, 98, 750, 4600], "C left in broken ligands by its first dose": [18, 14, 22, 21, 13, 8.4, 2.2], "at_125_°C_where_the_cycles_give_no_growth": {"left_on_each_nm2": {"H*": 3.4, "SiN(C(CH3)(NCH3))(CH3)*": 3.2, "Co(Me-amd)*": 3.0, "Co*": 1.1}, "most_limiting_step": "Co(Me-amd)* + H* → Co* + HMe-amd*, in the dose and purge of Co(Me-amd)2. Its barrier on the bare face is 0.99 eV. Made ten times faster both ways, it raises the growth a few cycles later from 0.11 to 0.47, the most of 15 tried that pile up no residue. Over the last 20 of 200 more cycles the mean growth is 0.5 with that haste, and 0.094 without. It makes a bare adatom, which real growth may not need."}}, "optB88-vdW": {"outcomes": {"50 °C": "no growth of CoSi2", "75 to 150 °C": "no growth of CoSi2, with solid C favoured", "175 °C": "self-limited growth, off the film's composition, with solid C favoured", "200 to 275 °C": "self-limited growth, with solid C favoured; a dose converts or removes nearly all of the main solid within reach, so the amounts may depend on that assumed depth", "300 °C": "self-limited growth; a dose converts or removes nearly all of the main solid within reach, so the amounts may depend on that assumed depth", "325 to 475 °C": "unlimited growth, with solid C favoured; a dose converts or removes nearly all of the main solid within reach, so the amounts may depend on that assumed depth", "500 to 575 °C": "unlimited growth, with solid C favoured", "600 to 650 °C": "unlimited growth, off the film's composition, with solid C favoured"}, "°C": [100, 150, 200, 250, 300, 350, 400], "Co in a cycle": [0, 0.076, 11, 21, 25, 46, 66], "Si in a cycle": [0, 0.076, 22, 43, 49, 91, 130], "Co from the precursor alone, with no sink for its carbon": [0, 0, 0.01, 0.029, 1.1, 4.2, 23], "Co from the precursor alone, if its residues can form solids, and its carbon graphite, with no barrier": [0, 0, 0.01, 0.029, 1.1, 4.2, 23], "still_changing_in_the_last_cycle": "50 °C", "C left in broken ligands by its first dose": [14, 14, 15, 14, 1.4, 0.0091, 0.017], "at_150_°C_where_the_cycles_give_no_growth": {"left_on_each_nm2": {"SiN(C(CH3)(NCH3))(CH3)*": 3.2, "Co(Me-amd)*": 3.0, "H*": 0.15, "CH3NCNCH3*": 0.068}, "most_limiting_step": "SiH3N(CH3)2* → SiH2N(CH3)2* + H*, in the dose and purge of SiH3N(CH3)2. Its barrier on the bare face is 0.49 eV. Made ten times faster both ways, it raises the growth a few cycles later from 0.076 to 0.39, the most of 19 tried that pile up no residue. Over the last 20 of 200 more cycles the mean growth is 0.39 with that haste, and 0.076 without."}}, "RPBE": {"outcomes": {"50 to 75 °C": "no growth of CoSi2", "100 to 450 °C": "no growth of CoSi2, with solid C favoured", "475 to 550 °C": "no growth of CoSi2, with solid C favoured; the precursor by itself deposits more if its residues can form Co3C (which is unstable to its elements at 300 °C, and so stands for an impure film)", "575 to 625 °C": "self-limited growth, off the film's composition, with solid C favoured; the precursor by itself deposits more if its residues can form Co3C (which is unstable to its elements at 300 °C, and so stands for an impure film)", "650 °C": "unlimited growth, off the film's composition, with solid C favoured; the precursor by itself deposits more if its residues can form Co3C (which is unstable to its elements at 300 °C, and so stands for an impure film)"}, "°C": [100, 150, 200, 250, 300, 350, 400], "Co in a cycle": [0, 0, 0, 0, 0, 0, 0.022], "Si in a cycle": [0, 0, 0, 0, 0, 0, 0], "Co from the precursor alone, with no sink for its carbon": [0, 0, 0, 0, 0, 0, 0.013], "Co from the precursor alone, if its residues can form solids, and its carbon graphite, with no barrier": [0, 0, 0, 0, 0, 0, 0.019], "still_changing_in_the_last_cycle": "425 to 475 °C", "C left in broken ligands by its first dose": [12, 12, 13, 12, 12, 0.32, 0], "at_400_°C_where_the_cycles_give_no_growth": {"left_on_each_nm2": {"Co*": 3.1, "Co(Me-amd)*": 2.8, "C2*": 0.35}, "most_limiting_step": "None was confirmed. Making Me-amd* → CH3NC(CH2)NCH3* + H* ten times faster both ways raises the growth a few cycles later from 0.022 to 0.19, the most of 16 tried that pile up no residue, but that gain fades. Over the last 20 of 200 more cycles the mean growth is 0.02 with that haste, and 0.014 without. No other step was followed so long."}}, "rev-vdW-DF2, if every adsorbate crowds every other": {"50 to 100 °C": "no growth of CoSi2", "125 to 300 °C": "no growth of CoSi2, with solid C favoured", "325 to 475 °C": "no growth of CoSi2", "500 °C": "unlimited growth", "525 to 650 °C": "unlimited growth, off the film's composition, with solid C favoured"}}, "one_simulated_cycle": {"about": "Cycle 100 of rev-vdW-DF2's simulation at 300 °C, on each nm². Only the largest amounts are given.", "doses": [{"dose": "Co(Me-amd)2", "gases_given_off_less_taken_up": {"CH3NCNCH3(g)": 27, "Co(Me-amd)2(g)": -27, "HMe-amd(g)": 21, "C2H4(g)": 19, "H2(g)": 12, "HCN(g)": 12, "C2H2(g)": 0.045}, "left_after_its_purge": {"Co*": 1.8}, "change_in_solids": {"CoSi(s)": 22, "CoSi2(s)": -5.0, "Co2Si(s)": 4.2}}, {"dose": "SiH3N(CH3)2", "gases_given_off_less_taken_up": {"H2(g)": 56, "SiH3N(CH3)2(g)": -54, "HN(CH3)2(g)": 52, "CH3NCH2(g)": 1.5, "HCN(g)": 0.37, "C2H4(g)": 0.19, "CH3NH2(g)": 0.12}, "left_after_its_purge": {"Si*": 16}, "change_in_solids": {"CoSi2(s)": 32, "CoSi(s)": -22, "Co2Si(s)": -4.2}}]}, "simulated_window_up_to_400_°C": {"rev-vdW-DF2": "275 to 300 °C", "r²SCAN+rVV10": "none", "optB88-vdW": "300 °C", "RPBE": "none", "agreement": "The functionals disagree on whether there is one.", "rev-vdW-DF2, if every adsorbate crowds every other": "none", "what the precursor's own deposition leaves of each window if its carbon can also become graphite with no barrier": {"rev-vdW-DF2": "275 to 300 °C", "optB88-vdW": "300 °C"}, "caveat": "Within rev-vdW-DF2's window, a long dose of the precursor by itself favours solid C. It might go on decomposing on that solid, which the model can't show, so a real window may end far lower.", "solids_within_a_cycle": "At 300 °C rev-vdW-DF2 favours solid C after Co(Me-amd)2, by 1.13 eV an atom. The model keeps such atoms on top, for another dose to remove, so a real film may be less pure, or that solid.", "self-limited growth, without the window's other conditions": {"rev-vdW-DF2": "150 to 300 °C", "r²SCAN+rVV10": "150 °C", "optB88-vdW": "175 to 300 °C", "RPBE": "none"}}}